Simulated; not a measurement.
{"formula": "Sr4Mg3Ag", "space_group": "P4/mmm", "property": "Bader charges", "method": {"name": "r²SCAN, with Bader's analysis of the density", "program": "our DFT code", "known_error": "In our tests on over 100 crystals, our DFT code's and VASP's mean charges of an element differed by 0.01 e in the median, and by about 0.3 e at most, in perchlorates, where our DFT code's match a calculation with all the electrons."}, "notes": ["Sites are numbered by element in the order of the structure's list, and are given only where an element's atoms differ by 0.05 e or more.", "A Bader charge is not an oxidation state: in a salt it's usually smaller, and in an alloy it also counts how the atoms share the space.", "Our own script averages the atoms' charges, and gives any maximum of the density on a bond between two like atoms of a non-metal or metalloid to those atoms.", "Electrons between the atoms, as in an electride, count as an atom's unless the density has a maximum there."], "values": {"mean_charges_e": {"Sr": 1.16, "Mg": -1.06, "Ag": -1.47}, "charges_of_unlike_sites_e": {"Sr1": 1.12, "Sr2": 1.21, "Mg1": -1.12, "Mg2": -1.03}, "mean_basin_volumes_Å3": {"Sr": 24.7, "Mg": 45.9, "Ag": 42.5}}, "structure": {"cell": {"a": 4.068, "c": 16.862}, "sites": [["Sr", "2g", 0, 0, 0.1295], ["Sr", "2g", 0, 0, 0.3889], ["Mg", "1c", 0.5, 0.5, 0], ["Mg", "2h", 0.5, 0.5, 0.2575], ["Ag", "1d", 0.5, 0.5, 0.5]], "relaxed_in": "r²SCAN", "starting_structure": "a calculated one from the Alexandria database"}, "ground_state": {"method": "r²SCAN", "program": "our DFT code", "energy_above_hull_meV_per_atom": 56, "magnetic_order": "none"}, "run_times": {"this_property": ["Our DFT code, r²SCAN single point with Bader charges (8 atoms, 288 k-points): 21 s on 4 vCPUs (AMD EPYC)."]}}